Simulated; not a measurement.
{"material": "amorphous Al₀.₈Ca₀.₂O₁.₀₂N₀.₂₅ on monolayer MoS₂", "family": "amorphous insulators on monolayer channels", "design": {"channel": "MoS2", "host": "Al", "guest": "Ca", "share": 0.2, "nitrogen": 0.2}, "what": "one periodic stack of amorphous Al₀.₈Ca₀.₂O₁.₀₂N₀.₂₅ and monolayer MoS₂, with two interfaces", "formula": "Al48Ca12Mo12H8N16O64S24", "method": "A stack is periodic, with one perfect trigonal prismatic sheet of 12 formula units between the two faces of a film of the insulator. The film was melted and quenched alone by the learned potential PET-MAD, with every mass set to 25 u, and four hydrogens on each face, which extra anions balance (two H₂O in an oxide). Restraints kept it within 21 Å, the anions apart, and each hydrogen on an anion near its face. That potential, with D3's dispersion, laid the sheet on the film and set the stack's height. Then r²SCAN+rVV10 relaxed its atoms for up to about eight steps at Γ, and r²SCAN at one other k-point lined up the sheet and the film's middle by the potentials at their atoms. The insulator's edges are medians over 6 cells of the glass alone, which PET-MAD quenched and r²SCAN relaxed. They are from PBE0 with 1/ε∞ of exact exchange, in one snapshot of PET-MAD's zero-point and 300 K vibrations. The sheet is cut from the 2H crystal, as r²SCAN+rVV10 relaxes that. Its edges are the free sheet's in HSE06, each moved as spin–orbit coupling moves r²SCAN's. The code is our DFT code, but for the crystal, the spin–orbit shifts and the glass's ε∞, which are VASP's.", "check_against_measurements": {"summary": "This method failed its check, against 20 barriers for holes by photoemission on MoS₂ and WS₂ of one or more layers. A change of insulator was 1.31 eV off (root mean square), where 0.5 was allowed and predicting no change gives 1.28. The values were 1.0 eV off, and the worst, one each of TiO₂ and ZnO, 2.5 eV. Three changes of channel on silica were 0.95 eV off, against 0.57. Six conduction edges by internal photoemission were from 0.4 eV too low to 1.4 eV too high. These figures are from before hydrogen was tethered to the anions in the melt. The channel's gap, which the barrier for electrons subtracts, is unchecked, as are the density, the permittivity and the bonds.", "properties": {}}, "caveats": ["The barriers rest on the dipoles of the film's faces, which the potential and the assumed amount of hydrogen set, and the standard errors leave that out. The potential feels no long-range field, and nothing keeps a film unpolarised. So a stack's barriers are for the film's middle, between faces whose own can differ by 2 eV. An insulator that is grown on a sheet may meet it quite differently, and its screening of the sheet's gap isn't included.", "A stack has a gap if r²SCAN gives it over 0.3 eV at its one k-point. The others are averaged in, and the mean is unsound if they are the majority.", "By our own rule, a cell is partly crystallised if its cations' strongest Bragg peak is over half a perfect crystal's. Glassy ones have 0.15 to 0.4 of it, and some lie between.", "The hybrid's gaps of these glasses can miss those of real films by about 2 eV either way. Silica's is 9.9 eV against a measured 8.9 (Afanas'ev and Stesmans, 2000).", "The quick quench leaves defects in some films, such as molecules of water, or silicon with under four anions."], "against_photoemission": "This very pair wasn't compared. In the check's Al₂O₃ on monolayer MoS₂, the insulator's conduction edge over the channel's valence edge is 0.31 eV above one group's measured value, and the barrier for holes is 0.61 eV below one group's measured value. In the check's Al₂O₃ on multilayer MoS₂, the barrier for holes is within 0.1 eV of the median of 2 series of measurements (whose values span 0.0 eV). Nitrogen moves the valence edge, and this design may miss by another amount.", "this_stack": {"electron_barrier_ev": 2.852, "hole_barrier_ev": 0.704, "r2scan_gap_at_one_k_point_ev": 0.863}, "mean_of_all_stacks": {"electron_barrier_ev": 2.554, "hole_barrier_ev": 1.006, "percent_with_a_gap": 87.5}, "partly_crystallised": false, "strongest_bragg_peak_of_the_cations": 0.165, "closest_pair_across_without_hydrogen": {"atoms": "S–Al", "angstrom": 2.57}, "hydrogens_on_no_anion": 0, "oxygens_with_two_or_more_hydrogens": 0, "quench_ps": 13.8, "structure_from_learned_potential": {"lattice_angstrom": [[11.0, 0.0, 0.0], [-5.5, 9.526, 0.0], [0.0, 0.0, 25.84]], "sites_fractional": [["Mo", 0.1389, 0.6652, 0.0537], ["S", 0.8075, 0.332, 0.9936], ["S", 0.8072, 0.3307, 0.1142], ["Mo", 0.3077, 0.9981, 0.0547], ["S", 0.9718, 0.6634, 0.9939], ["S", 0.9731, 0.6648, 0.1144], ["Mo", 0.1406, 0.1646, 0.0554], ["S", 0.8068, 0.8295, 0.994], ["S", 0.8086, 0.8322, 0.1143], ["Mo", 0.308, 0.4979, 0.0555], ["S", 0.9767, 0.1649, 0.9938], ["S", 0.9733, 0.1647, 0.1144], ["Mo", 0.4721, 0.8284, 0.0545], ["S", 0.1414, 0.4981, 0.9942], ["S", 0.1389, 0.4988, 0.1123], ["Mo", 0.4737, 0.331, 0.0558], ["S", 0.1417, 0.9991, 0.9946], ["S", 0.1401, 0.9967, 0.1148], ["Mo", 0.6398, 0.6636, 0.055], ["S", 0.3067, 0.3325, 0.9971], ["S", 0.3069, 0.3311, 0.1161], ["Mo", 0.8095, 0.9981, 0.0536], ["S", 0.4722, 0.6614, 0.9948], ["S", 0.4739, 0.6648, 0.1154], ["Mo", 0.6407, 0.1665, 0.0536], ["S", 0.3068, 0.831, 0.9944], ["S", 0.3066, 0.8303, 0.1146], ["Mo", 0.8068, 0.4974, 0.0544], ["S", 0.4727, 0.1657, 0.9946], ["S", 0.4753, 0.1638, 0.115], ["Mo", 0.9738, 0.8305, 0.0541], ["S", 0.6389, 0.4965, 0.9949], ["S", 0.6415, 0.4984, 0.1155], ["Mo", 0.9728, 0.3296, 0.0536], ["S", 0.6385, 0.9964, 0.9945], ["S", 0.6414, 0.9993, 0.1132], ["Al", 0.2672, 0.4778, 0.2738], ["N", 0.069, 0.9061, 0.67], ["O", 0.7267, 0.6989, 0.4838], ["Al", 0.5058, 0.7135, 0.8322], ["Al", 0.617, 0.7109, 0.2499], ["O", 0.8322, 0.9234, 0.6904], ["O", 0.2024, 0.4752, 0.6275], ["O", 0.3456, 0.6356, 0.4615], ["O", 0.6164, 0.4855, 0.7754], ["Al", 0.4379, 0.4453, 0.7696], ["O", 0.075, 0.4747, 0.4898], ["N", 0.7076, 0.23, 0.4932], ["O", 0.4682, 0.0082, 0.5437], ["Al", 0.1895, 0.2583, 0.3601], ["N", 0.0272, 0.6139, 0.6561], ["Al", 0.7502, 0.3343, 0.5547], ["Al", 0.7366, 0.8662, 0.4744], ["O", 0.6664, 0.6503, 0.6486], ["O", 0.9336, 0.6072, 0.3253], ["Al", 0.6803, 0.9257, 0.3605], ["Al", 0.4704, 0.3716, 0.2849], ["Al", 0.4269, 0.8107, 0.444], ["O", 0.3093, 0.2638, 0.7855], ["O", 0.8024, 0.1074, 0.3461], ["Al", 0.1855, 0.5071, 0.4337], ["Ca", 0.0883, 0.7657, 0.737], ["O", 0.5925, 0.8982, 0.4782], ["N", 0.429, 0.2075, 0.2537], ["O", 0.5861, 0.9119, 0.7181], ["O", 0.4589, 0.9833, 0.8851], ["O", 0.1414, 0.6922, 0.8922], ["Al", 0.8735, 0.053, 0.5657], ["Al", 0.9925, 0.5749, 0.5008], ["O", 0.2347, 0.0237, 0.5091], ["O", 0.5018, 0.8625, 0.3816], ["N", 0.4445, 0.5103, 0.2493], ["Al", 0.2466, 0.5972, 0.7883], ["O", 0.1176, 0.7295, 0.5359], ["Al", 0.6408, 0.5275, 0.7004], ["O", 0.6383, 0.8356, 0.2014], ["O", 0.0448, 0.9748, 0.7809], ["Al", 0.9395, 0.8952, 0.388], ["O", 0.3188, 0.9447, 0.7197], ["N", 0.8879, 0.5543, 0.4426], ["O", 0.2132, 0.9266, 0.8413], ["O", 0.997, 0.1134, 0.6144], ["N", 0.6191, 0.8397, 0.2987], ["Al", 0.114, 0.5116, 0.6768], ["Al", 0.8618, 0.4433, 0.6603], ["O", 0.254, 0.5919, 0.7216], ["Al", 0.7291, 0.9119, 0.7489], ["N", 0.7049, 0.0258, 0.5793], ["Ca", 0.1445, 0.6872, 0.2956], ["O", 0.3189, 0.8802, 0.4606], ["O", 0.1622, 0.3415, 0.4146], ["Al", 0.0403, 0.8906, 0.8373], ["O", 0.631, 0.0916, 0.2663], ["Al", 0.6373, 0.0499, 0.5175], ["O", 0.3658, 0.7599, 0.8187], ["N", 0.6601, 0.7553, 0.7897], ["N", 0.8954, 0.0106, 0.5018], ["Al", 0.5061, 0.0194, 0.7209], ["Al", 0.9605, 0.1247, 0.3114], ["O", 0.919, 0.7043, 0.8272], ["O", 0.7787, 0.1005, 0.8804], ["Al", 0.4726, 0.0862, 0.2851], ["Ca", 0.4627, 0.6888, 0.6747], ["O", 0.9045, 0.7643, 0.5957], ["O", 0.8477, 0.5133, 0.5428], ["O", 0.8585, 0.4271, 0.8607], ["O", 0.946, 0.9569, 0.8762], ["Al", 0.0128, 0.0361, 0.6721], ["N", 0.8898, 0.1091, 0.2437], ["O", 0.5627, 0.1857, 0.3435], ["O", 0.424, 0.7756, 0.6036], ["O", 0.6804, 0.4033, 0.6727], ["O", 0.8424, 0.0737, 0.7806], ["Al", 0.7588, 0.6629, 0.7877], ["O", 0.0836, 0.2216, 0.8321], ["Al", 0.543, 0.2448, 0.6381], ["O", 0.8246, 0.3195, 0.6109], ["N", 0.3579, 0.5162, 0.8176], ["Ca", 0.4231, 0.1333, 0.8249], ["O", 0.2458, 0.9022, 0.604], ["O", 0.8238, 0.6685, 0.7228], ["Al", 0.8502, 0.7761, 0.6643], ["Al", 0.6091, 0.9714, 0.8971], ["Al", 0.4985, 0.289, 0.3777], ["N", 0.3562, 0.2736, 0.8889], ["Al", 0.271, 0.0023, 0.6623], ["Al", 0.9877, 0.3143, 0.2537], ["N", 0.5492, 0.0885, 0.6544], ["O", 0.1005, 0.1882, 0.7095], ["Al", 0.9012, 0.0816, 0.8447], ["Al", 0.5226, 0.9582, 0.6049], ["Ca", 0.2557, 0.6002, 0.5553], ["O", 0.9357, 0.3686, 0.7041], ["Al", 0.953, 0.5243, 0.3801], ["O", 0.572, 0.8015, 0.89], ["O", 0.1333, 0.4736, 0.226], ["O", 0.373, 0.1499, 0.4196], ["O", 0.7843, 0.9112, 0.4086], ["O", 0.5861, 0.1463, 0.7701], ["Al", 0.0021, 0.5982, 0.8507], ["N", 0.1209, 0.3108, 0.3005], ["Ca", 0.2612, 0.3213, 0.652], ["Al", 0.2953, 0.8329, 0.8662], ["Ca", 0.8149, 0.2788, 0.7859], ["Al", 0.4416, 0.8074, 0.3159], ["N", 0.0392, 0.0691, 0.3594], ["Al", 0.6912, 0.9783, 0.2444], ["O", 0.6133, 0.4044, 0.4316], ["Al", 0.2812, 0.9019, 0.5349], ["Al", 0.1228, 0.1529, 0.7721], ["O", 0.3613, 0.1863, 0.6484], ["Al", 0.7402, 0.2287, 0.3232], ["O", 0.8691, 0.3488, 0.2814], ["O", 0.1286, 0.576, 0.3833], ["Al", 0.2426, 0.9852, 0.4407], ["Al", 0.0652, 0.7664, 0.6161], ["O", 0.7552, 0.683, 0.2623], ["O", 0.3146, 0.6362, 0.303], ["O", 0.0771, 0.5749, 0.7948], ["O", 0.6204, 0.4438, 0.3266], ["Al", 0.7508, 0.6006, 0.4334], ["O", 0.4524, 0.4721, 0.7028], ["O", 0.5851, 0.3253, 0.5743], ["O", 0.3572, 0.902, 0.2961], ["O", 0.3676, 0.319, 0.3456], ["Ca", 0.4618, 0.2078, 0.5025], ["Ca", 0.937, 0.1776, 0.4336], ["Ca", 0.9994, 0.8779, 0.5152], ["Ca", 0.7952, 0.141, 0.6611], ["Al", 0.2673, 0.3354, 0.8452], ["O", 0.0615, 0.8843, 0.4284], ["Al", 0.7755, 0.607, 0.3166], ["O", 0.8243, 0.3359, 0.3841], ["O", 0.8003, 0.7075, 0.3764], ["Ca", 0.7001, 0.584, 0.5682], ["Al", 0.7536, 0.3596, 0.4424], ["H", 0.9387, 0.0769, 0.2182], ["H", 0.3788, 0.1824, 0.2192], ["H", 0.4354, 0.4803, 0.2113], ["H", 0.1462, 0.4981, 0.189], ["H", 0.4327, 0.3461, 0.9119], ["H", 0.8338, 0.3851, 0.8946], ["H", 0.8904, 0.9076, 0.9063], ["H", 0.2943, 0.194, 0.9133]]}, "structure_after_r2scan": {"lattice_angstrom": [[11.0, 0.0, 0.0], [-5.5, 9.526, 0.0], [0.0, 0.0, 25.84]], "sites_fractional": [["Mo", 0.1217, 0.6764, 0.0524], ["S", 0.7884, 0.3413, 0.9927], ["S", 0.7888, 0.3411, 0.1139], ["Mo", 0.2905, 0.0088, 0.0541], ["S", 0.9545, 0.6744, 0.9922], ["S", 0.9555, 0.6752, 0.1136], ["Mo", 0.1224, 0.1748, 0.0545], ["S", 0.7881, 0.8399, 0.9931], ["S", 0.7905, 0.8416, 0.1143], ["Mo", 0.2893, 0.5092, 0.0546], ["S", 0.9575, 0.1743, 0.9931], ["S", 0.9552, 0.1751, 0.114], ["Mo", 0.4549, 0.8396, 0.0542], ["S", 0.1227, 0.5081, 0.9927], ["S", 0.1199, 0.5104, 0.1117], ["Mo", 0.4557, 0.3413, 0.0547], ["S", 0.1244, 0.0096, 0.9934], ["S", 0.1219, 0.0069, 0.1144], ["Mo", 0.622, 0.6752, 0.0543], ["S", 0.2883, 0.3431, 0.9954], ["S", 0.2889, 0.3416, 0.1154], ["Mo", 0.7903, 0.0072, 0.0536], ["S", 0.4542, 0.6728, 0.9939], ["S", 0.4559, 0.6751, 0.1153], ["Mo", 0.6224, 0.1749, 0.0534], ["S", 0.2899, 0.8425, 0.9935], ["S", 0.288, 0.8405, 0.1143], ["Mo", 0.789, 0.5082, 0.0535], ["S", 0.4561, 0.1756, 0.9938], ["S", 0.4571, 0.1744, 0.1148], ["Mo", 0.9555, 0.8411, 0.053], ["S", 0.6209, 0.5079, 0.9936], ["S", 0.6236, 0.5087, 0.1148], ["Mo", 0.9545, 0.3403, 0.0529], ["S", 0.622, 0.0059, 0.9936], ["S", 0.6232, 0.0078, 0.1139], ["Al", 0.2715, 0.4742, 0.2733], ["N", 0.0728, 0.9041, 0.6702], ["O", 0.7339, 0.6972, 0.4831], ["Al", 0.5102, 0.7132, 0.833], ["Al", 0.6208, 0.7057, 0.2498], ["O", 0.8362, 0.9207, 0.6914], ["O", 0.208, 0.4744, 0.6287], ["O", 0.3526, 0.6321, 0.4627], ["O", 0.6191, 0.4829, 0.776], ["Al", 0.441, 0.4442, 0.7698], ["O", 0.0804, 0.4748, 0.4904], ["N", 0.714, 0.2287, 0.4937], ["O", 0.4747, 0.0075, 0.5441], ["Al", 0.1963, 0.2569, 0.3607], ["N", 0.033, 0.6132, 0.6564], ["Al", 0.7549, 0.3343, 0.5548], ["Al", 0.7426, 0.8643, 0.4746], ["O", 0.6713, 0.6475, 0.6492], ["O", 0.9383, 0.6014, 0.325], ["Al", 0.6851, 0.9206, 0.3609], ["Al", 0.4767, 0.3693, 0.2853], ["Al", 0.4328, 0.8071, 0.4446], ["O", 0.3103, 0.2633, 0.7859], ["O", 0.8074, 0.1022, 0.3459], ["Al", 0.1922, 0.5052, 0.4349], ["Ca", 0.0922, 0.7653, 0.7372], ["O", 0.599, 0.8971, 0.4782], ["N", 0.4342, 0.2047, 0.2535], ["O", 0.5861, 0.9049, 0.7192], ["O", 0.4574, 0.9822, 0.8857], ["O", 0.1434, 0.6868, 0.8935], ["Al", 0.8793, 0.0502, 0.5655], ["Al", 0.9967, 0.574, 0.5004], ["O", 0.2416, 0.0231, 0.5092], ["O", 0.5053, 0.8537, 0.3816], ["N", 0.45, 0.5072, 0.2497], ["Al", 0.2508, 0.5963, 0.7893], ["O", 0.121, 0.7289, 0.5366], ["Al", 0.6448, 0.5247, 0.7007], ["O", 0.6394, 0.8311, 0.201], ["O", 0.0486, 0.9737, 0.7815], ["Al", 0.946, 0.8927, 0.3886], ["O", 0.3232, 0.9469, 0.7215], ["N", 0.8935, 0.5513, 0.4415], ["O", 0.2105, 0.9223, 0.8435], ["O", 0.0012, 0.1123, 0.615], ["N", 0.6258, 0.8356, 0.2987], ["Al", 0.1189, 0.5107, 0.6779], ["Al", 0.8674, 0.4426, 0.6602], ["O", 0.259, 0.5905, 0.7227], ["Al", 0.732, 0.9095, 0.7495], ["N", 0.7103, 0.0223, 0.5796], ["Ca", 0.1558, 0.7023, 0.302], ["O", 0.3241, 0.876, 0.4616], ["O", 0.1697, 0.3397, 0.4158], ["Al", 0.0386, 0.8876, 0.8379], ["O", 0.6385, 0.0894, 0.265], ["Al", 0.6433, 0.0481, 0.5176], ["O", 0.3688, 0.7589, 0.8202], ["N", 0.6651, 0.7547, 0.7914], ["N", 0.9022, 0.009, 0.5017], ["Al", 0.5103, 0.0161, 0.721], ["Al", 0.9677, 0.1211, 0.3123], ["O", 0.9202, 0.7011, 0.8285], ["O", 0.7809, 0.1028, 0.8815], ["Al", 0.4818, 0.0858, 0.2847], ["Ca", 0.466, 0.6848, 0.6746], ["O", 0.9094, 0.7631, 0.5961], ["O", 0.8513, 0.513, 0.5421], ["O", 0.8611, 0.4237, 0.8597], ["O", 0.9395, 0.9517, 0.8756], ["Al", 0.0164, 0.0342, 0.6726], ["N", 0.8975, 0.1032, 0.244], ["O", 0.572, 0.1847, 0.343], ["O", 0.4288, 0.773, 0.6036], ["O", 0.6855, 0.4002, 0.6737], ["O", 0.844, 0.0733, 0.7809], ["Al", 0.761, 0.6597, 0.7884], ["O", 0.0854, 0.2191, 0.8332], ["Al", 0.5475, 0.2426, 0.6387], ["O", 0.831, 0.32, 0.6106], ["N", 0.3627, 0.5164, 0.8185], ["Ca", 0.4189, 0.1261, 0.8211], ["O", 0.2516, 0.9009, 0.6048], ["O", 0.8278, 0.6666, 0.7238], ["Al", 0.8548, 0.7738, 0.6647], ["Al", 0.6096, 0.9738, 0.895], ["Al", 0.505, 0.2853, 0.3776], ["N", 0.3587, 0.271, 0.8888], ["Al", 0.2744, 0.0007, 0.663], ["Al", 0.9945, 0.3073, 0.2539], ["N", 0.555, 0.0863, 0.6548], ["O", 0.1032, 0.1866, 0.71], ["Al", 0.902, 0.0825, 0.8449], ["Al", 0.5281, 0.9558, 0.6051], ["Ca", 0.2548, 0.5993, 0.5571], ["O", 0.9411, 0.3681, 0.7043], ["Al", 0.9595, 0.5193, 0.3796], ["O", 0.577, 0.8045, 0.8909], ["O", 0.1421, 0.4492, 0.2213], ["O", 0.3806, 0.145, 0.4193], ["O", 0.7905, 0.9082, 0.4088], ["O", 0.5893, 0.1412, 0.771], ["Al", 0.0044, 0.5955, 0.8512], ["N", 0.1267, 0.3076, 0.3016], ["Ca", 0.2632, 0.3175, 0.6514], ["Al", 0.2951, 0.8302, 0.8669], ["Ca", 0.8177, 0.2797, 0.7841], ["Al", 0.4482, 0.8035, 0.315], ["N", 0.0473, 0.0672, 0.3605], ["Al", 0.6982, 0.9745, 0.2448], ["O", 0.6192, 0.4008, 0.4311], ["Al", 0.2877, 0.9015, 0.5357], ["Al", 0.1241, 0.1513, 0.7726], ["O", 0.366, 0.1846, 0.6496], ["Al", 0.7484, 0.2257, 0.3229], ["O", 0.8762, 0.3437, 0.2803], ["O", 0.1366, 0.5756, 0.3841], ["Al", 0.2493, 0.9822, 0.4412], ["Al", 0.0702, 0.7656, 0.6163], ["O", 0.7603, 0.6792, 0.2611], ["O", 0.3156, 0.6359, 0.2991], ["O", 0.0814, 0.575, 0.7954], ["O", 0.6272, 0.4416, 0.3263], ["Al", 0.7562, 0.5977, 0.4325], ["O", 0.456, 0.469, 0.703], ["O", 0.5894, 0.3236, 0.5749], ["O", 0.3678, 0.9033, 0.2971], ["O", 0.3743, 0.3164, 0.346], ["Ca", 0.4682, 0.2078, 0.502], ["Ca", 0.9426, 0.1743, 0.4332], ["Ca", 0.0059, 0.8756, 0.5156], ["Ca", 0.8023, 0.1407, 0.6601], ["Al", 0.2699, 0.3349, 0.8455], ["O", 0.0681, 0.8803, 0.4286], ["Al", 0.7818, 0.6044, 0.3159], ["O", 0.8327, 0.3315, 0.3844], ["O", 0.8071, 0.7057, 0.3755], ["Ca", 0.7049, 0.5857, 0.5677], ["Al", 0.7599, 0.3566, 0.4422], ["H", 0.9493, 0.0719, 0.2196], ["H", 0.3692, 0.1736, 0.2225], ["H", 0.4402, 0.4756, 0.2119], ["H", 0.1485, 0.4935, 0.1882], ["H", 0.438, 0.3426, 0.9112], ["H", 0.8322, 0.3761, 0.8924], ["H", 0.866, 0.8896, 0.8993], ["H", 0.2982, 0.1899, 0.9128]]}, "definitions": "The barrier for holes is the channel's valence edge less the insulator's, and that for electrons is the insulator's conduction edge less the channel's. By our own rule, the glass's valence edge passes over one filled level for every 20 anions, which in oxides usually puts it 0.2 to 0.7 eV under the highest, and with nitrogen can put it further. Its conduction edge passes over up to as many empty levels that are spread over fewer than ten atoms.", "run_times": ["r²SCAN and HSE06 on the channel in our DFT code, 2 runs (3 to 12 atoms): 8 to 30 s each on 16 vCPUs (AMD EPYC, Intel Xeon).", "melt, quench and vibrations of the glass with PET-MAD, 6 runs (125 atoms): 1,982 to 4,266 s each on 4 vCPUs (AMD EPYC).", "r²SCAN relaxation of the glass in our DFT code, 6 runs (125 atoms): 83 to 219 s each on 16 vCPUs (AMD EPYC, Intel Xeon).", "levels of the glass in our DFT code, once with HSE06 and twice with dielectric-dependent PBE0, 6 runs (125 atoms): 193 to 330 s each on 16 vCPUs (AMD EPYC, Intel Xeon).", "melt and quench of the film with PET-MAD, 16 runs (148 atoms): 2,238 to 3,817 s each on 4 vCPUs (AMD EPYC).", "relaxation of the sheet on the film with PET-MAD and D3, 16 runs (184 atoms): 375 to 925 s each on 4 vCPUs (AMD EPYC).", "r²SCAN+rVV10 relaxation of the stack in our DFT code, 16 runs (184 atoms): 57 to 142 s each on 16 vCPUs (AMD EPYC, Intel Xeon)."]}